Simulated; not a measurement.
{"material": "amorphous GeO₂", "defect": "Cl in place of O", "method": "These results are calculated by density functional theory, in the hybrid HSE06 unless a key names another functional. The film is modelled by 6 periodic cells, with no surface, which were chosen from 11 for a low energy and a wide gap. First the learned potential PET-MAD-S 1.6 quenched them from the melt at about 60 K/ps, with springs to keep hot anions from pairing. r²SCAN then aged each by keeping whichever of over 100 local disturbances lowered it, and r²SCAN+rVV10 relaxed it to zero stress. Plain r²SCAN then relaxed its atoms once more. Each site is a random O atom of a cell. The film only relaxes about the defect, and isn't melted or annealed with it, so an impurity that was there during growth may be bonded otherwise. Our plane-wave PAW DFT code relaxed each charge at fixed volume and spin, first in r²SCAN (500 eV) from distorted starts and from the neighbouring charges' structures, and then in HSE06 (450 eV) from the best of those, at the k-point (¼, ¼, ¼), with Γ too for the band edges. Spin–orbit coupling and zero-point motion are left out. Charged cells have Kumagai and Oba's correction, and vertical levels that of Gake et al., both in our own code, with the film's dielectric constants from perturbation theory in r²SCAN, at Γ in one to three of its cells.", "known_error": "In our tests, mostly on vacancies, H and main-group guests in oxides and nitrides, a site's thermodynamic level in HSE06 moved by 0.05 eV in VASP at the same structures (root mean square), by 0.2 in a cell four times as large, and by 0.2 with 60% more starts, which moved a mean of six sites by 0.1. Most hardly moved, and a few by 1 eV or more. Those starts moved HSE06's vertical levels by 0.4 eV, and formation energies in both HSE06 and r²SCAN by 0.2, apart from two sites in Si₃N₄. Where we compared them, HSE06's gaps of such cells lay from about 1.5 eV under measured ones (SiO₂ and AlN) to about 1 over (Nb₂O₅), so whether a level near an edge is in a real film's gap isn't settled.", "check_against_measurements": "In HSE06, eleven vertical levels in amorphous oxides were 0.9 eV from measured absorption, photoemission and detrapping energies (root mean square), which misses our bar of 0.6, though an absorption also has the attraction that these leave out. The error in a change was 1.2 eV, against 2.1 for predicting none. HSE06's thermodynamic levels in two silicate glasses failed against redox potentials in melts: under 80% of pairs were in order, and changes were worse than predicting none. A melt compensates each charge and these cells don't, and the errors follow the defect's charge, by about 1 eV for each unit.", "definitions": "A level is the Fermi level at which two relaxed charges are equal in energy, whatever barrier lies between them. A vertical level keeps the atoms of its first charge, and has no attraction between electron and hole. Each method's edges are its own highest filled and lowest empty levels of the same cell with nothing added. They can be tail states, and they and the film's own traps can lie on the miscoordinated atoms that a fast quench leaves. U is the level at which a charge gains an electron less that at which it loses one. It is given only at sites where every carrier is on or beside the defect, so its mean needn't be the difference of the mean levels. A carrier counts as spread if under about half of it lies in a sphere of 15 atoms' volume. So small a cell can't hold a shallow, hydrogen-like state. A state with no unpaired electron is spin-restricted. Each method has its own state of each charge, which is the lowest that it found, except that one with a spread carrier has to be 0.7 eV lower to count, and one with a carrier trapped elsewhere 0.5 eV. Charges that weren't tried can be lower, as the film itself can trap further carriers. A bond is any contact within 0.45 Å of the covalent radii's sum that no third atom bridges at over 80°. Formation energies have the Fermi level at the method's own valence edge, and exchange atoms with Cl₂ molecules and O₂ molecules. They leave out what the glass itself gained, where undoing the defect shows a gain. An atom's spin or share is that in its Voronoi cell.", "charges_tried": ["+1", "0", "−1"], "site": "4 of 6", "place_angstrom": [5.25, 6.39, 10.01], "bonds_of_the_O_that_was_there_in_r2scan": "Ge at 1.75, Ge at 1.75 Å", "the_host_cells_atoms_by_number_of_bonds_in_r2scan": {"Ge": {"4": 35, "5": 1}, "O": {"2": 71, "3": 1}}, "structure_before_relaxing_made_from_the_r2scan_host": {"lattice_angstrom": [[11.869, 0.055, -0.05], [0.055, 12.059, -0.165], [-0.05, -0.165, 12.231]], "positions_angstrom": {"Ge1": [2.55, 2.88, 2.69], "Ge2": [0.16, 8.13, 9.55], "Ge3": [2.22, 9.86, 6.77], "Ge4": [2.23, 8.12, 4.3], "Ge5": [9.19, 2.96, 6.04], "Ge6": [11.21, 7.44, 3.66], "Ge7": [11.16, 3.97, 8.07], "Ge8": [5.9, 1.23, 11.0], "Ge9": [8.82, 8.25, 9.52], "Ge10": [4.68, 5.85, 8.45], "Ge11": [6.89, 10.37, 10.67], "Ge12": [6.5, 4.24, 6.69], "Ge13": [1.86, 4.73, -0.04], "Ge14": [11.54, 9.73, 1.49], "Ge15": [11.7, 7.22, 0.14], "Ge16": [7.9, 3.45, 0.23], "Ge17": [6.11, 8.48, 0.77], "Ge18": [5.13, 2.55, 4.39], "Ge19": [2.1, 11.96, 1.6], "Ge20": [2.7, 9.53, 9.87], "Ge21": [6.92, 7.27, 6.94], "Ge22": [1.34, 5.29, 4.46], "Ge23": [8.05, 2.07, 3.3], "Ge24": [4.08, 11.91, 5.46], "Ge25": [1.48, 6.04, 7.77], "Ge26": [4.33, 10.14, 2.8], "Ge27": [8.66, 8.74, 4.87], "Ge28": [9.0, 0.45, 7.82], "Ge29": [9.6, 11.22, 3.54], "Ge30": [2.97, 0.39, 11.22], "Ge31": [4.07, 6.73, 11.26], "Ge32": [6.05, 11.85, 8.08], "Ge33": [10.84, 10.35, 6.32], "Ge34": [8.56, 6.64, -0.04], "Ge35": [0.94, 2.29, 9.94], "Ge36": [9.85, 2.2, 10.27], "O37": [4.37, 1.22, 11.84], "O38": [3.28, 5.21, 11.53], "O39": [9.49, 7.68, 3.72], "O40": [2.87, 8.48, 5.87], "O41": [5.21, 7.05, 7.27], "O42": [9.08, 0.69, 3.06], "O43": [11.48, 9.03, -0.09], "O44": [8.48, 9.67, 10.5], "O45": [2.34, 1.27, 9.86], "O46": [1.59, 5.37, 6.18], "O47": [4.82, 11.51, 6.96], "O48": [8.25, 10.3, 4.19], "O49": [10.06, 11.11, 7.69], "O50": [2.01, 1.22, 2.9], "O51": [0.86, 10.82, 2.06], "O52": [10.17, 6.46, 0.57], "O53": [7.54, 5.65, 6.63], "O54": [7.71, 5.16, 0.26], "O55": [5.86, 9.32, 11.59], "O56": [7.14, 8.13, 5.43], "O57": [6.97, 11.96, 11.39], "O58": [2.97, 5.57, 8.55], "O59": [11.41, 1.43, 10.43], "O60": [11.81, 8.03, 2.08], "O61": [10.42, 8.44, 8.9], "O62": [7.65, 2.96, 6.9], "O63": [6.16, 10.44, 9.09], "O64": [4.88, 11.04, 4.17], "O65": [0.99, 5.97, 0.82], "O66": [6.55, 1.58, 4.04], "O67": [5.6, 1.16, 9.27], "O68": [3.53, 10.83, 10.68], "O69": [0.2, 6.82, 10.7], "O70": [10.42, 4.11, 6.49], "O71": [7.63, 2.86, 1.83], "O72": [0.49, 8.37, 4.62], "O73": [2.22, 3.44, 1.09], "O74": [8.57, 6.8, 10.47], "O75": [0.52, 10.03, 7.06], "O76": [4.27, 3.02, 2.95], "O77": [3.05, 8.03, 10.7], "O78": [5.58, 4.02, 5.22], "O79": [4.06, 1.57, 5.38], "O80": [1.22, 7.71, 8.17], "O81": [4.9, 7.24, 0.55], "O82": [5.77, 9.34, 2.24], "O83": [9.91, 8.88, 6.08], "O84": [9.36, 2.65, 11.87], "O85": [0.59, 2.75, 8.27], "O86": [3.69, 11.22, 1.59], "O87": [1.74, 0.5, 0.17], "O88": [1.66, 3.67, 3.96], "O89": [2.48, 11.26, 5.71], "O90": [5.43, 4.32, 8.06], "O91": [10.85, 11.23, 4.78], "O92": [9.81, 1.43, 6.62], "O93": [7.74, 8.15, 8.17], "O94": [8.78, 1.07, 9.45], "O95": [2.99, 9.04, 3.05], "O96": [2.46, 6.46, 3.79], "O97": [8.94, 3.17, 4.34], "O98": [7.73, 7.87, 0.89], "O99": [10.05, 10.32, 2.1], "O100": [0.96, 9.63, 10.01], "O101": [9.92, 3.64, 9.26], "O102": [11.85, 5.51, 8.38], "O103": [7.47, 12.08, 7.09], "O104": [0.98, 3.76, 10.89], "O105": [3.17, 9.77, 8.22], "O106": [11.57, 5.76, 3.92], "O107": [6.6, 2.77, 11.36], "Cl108": [5.25, 6.39, 10.01]}}, "gap_in_hse06_ev": 5.14, "gap_in_r2scan_ev": 3.87, "levels": [{"charges": "+1/0", "above_valence_edge_in_hse06_ev": 3.96, "below_conduction_edge_in_hse06_ev": 1.18, "above_valence_edge_in_r2scan_ev": 2.98, "notes_on_hse06": ["Here the spin changes on the atoms beside the Cl, and hardly on the Cl itself."]}, {"charges": "0/−1", "above_valence_edge_in_hse06_ev": 3.57, "below_conduction_edge_in_hse06_ev": 1.57, "above_valence_edge_in_r2scan_ev": 2.64, "notes_on_hse06": ["Here the spin changes on the atoms beside the Cl, and hardly on the Cl itself."]}, {"charges": "+1/−1", "above_valence_edge_in_hse06_ev": 3.76, "below_conduction_edge_in_hse06_ev": 1.37, "above_valence_edge_in_r2scan_ev": 2.81}], "vertical_levels": [{"from_charge": "0", "to_charge": "+1", "above_valence_edge_in_hse06_ev": 1.45, "below_conduction_edge_in_hse06_ev": 3.69}, {"from_charge": "0", "to_charge": "−1", "above_valence_edge_in_hse06_ev": 5.31, "below_conduction_edge_in_hse06_ev": -0.17, "notes_on_hse06": ["Here it lies within the conduction band."]}, {"from_charge": "−1", "to_charge": "0", "above_valence_edge_in_hse06_ev": 1.59, "below_conduction_edge_in_hse06_ev": 3.54}], "u_by_charge_in_hse06_ev": {"0": -0.39}, "states_in_hse06": [{"charge": "+1", "unpaired_electrons": 0, "lowest_of_the_charges_tried_at_fermi_levels": "below 3.76 eV", "formation_energy_in_hse06_ev": -0.71, "formation_energy_in_r2scan_ev": 0.05, "correction_included_in_hse06_ev": 0.36, "bonds_of_the_added_Cl": "Ge at 2.26, Ge at 2.29 Å", "unpaired_electrons_tried_in_either_method": [0], "starts": {"HSE06": 1, "r²SCAN": 9}, "largest_force_ev_per_angstrom": 0.038, "relaxed_positions_of_atoms_that_moved_over_0.15_angstrom": {"Ge10": [4.57, 5.74, 8.14], "Ge12": [6.51, 4.23, 6.42], "Ge18": [5.17, 2.53, 4.17], "Ge31": [3.98, 6.78, 11.41], "O47": [4.73, 11.81, 7.04], "O66": [6.57, 1.54, 3.87], "O71": [7.77, 3.07, 1.91], "O76": [4.24, 2.94, 2.76], "O77": [3.32, 7.96, 10.37], "O78": [5.74, 4.04, 4.88], "O79": [4.1, 1.65, 5.23], "O81": [4.83, 7.4, 0.63], "O82": [5.82, 9.51, 2.22], "O86": [3.69, 11.35, 1.72], "O90": [5.21, 4.23, 7.6], "O97": [9.04, 3.05, 4.34], "O107": [6.53, 2.77, 11.52], "Cl108": [5.65, 5.9, 10.11]}}, {"charge": "0", "unpaired_electrons": 1, "carriers": "on or beside the defect", "formation_energy_in_hse06_ev": 3.25, "formation_energy_in_r2scan_ev": 3.03, "bonds_of_the_added_Cl": "Ge at 2.14 Å", "atoms_with_most_spin": [{"atom": "Ge10", "spin": 0.52, "from_the_added_atom_angstrom": 2.8, "bonds": "O at 1.77, O at 1.78, O at 1.79 Å"}, {"atom": "O58", "spin": 0.15, "from_the_added_atom_angstrom": 4.5, "bonds": "Ge at 1.73, Ge at 1.77 Å"}], "other_minima": [{"uncorrected_energy_over_this_in_hse06_ev": -0.31, "unpaired_electrons": 1, "carriers": "some trapped elsewhere in the film"}], "unpaired_electrons_tried_in_either_method": [1], "starts": {"HSE06": 2, "r²SCAN": 16}, "largest_force_ev_per_angstrom": 0.029, "relaxed_positions_of_atoms_that_moved_over_0.15_angstrom": {"Ge5": [9.09, 2.93, 6.19], "Ge6": [11.19, 7.45, 3.43], "Ge7": [11.08, 3.93, 8.21], "Ge10": [4.3, 5.85, 8.11], "Ge14": [11.54, 9.86, 1.37], "Ge22": [1.15, 5.31, 4.31], "Ge25": [1.2, 6.03, 7.45], "Ge36": [9.9, 2.1, 10.41], "O43": [11.45, 9.15, -0.2], "O46": [0.54, 5.72, 5.88], "O47": [4.75, 11.82, 7.07], "O52": [10.2, 6.61, 0.64], "O54": [7.88, 5.14, 0.2], "O58": [2.8, 5.37, 7.31], "O59": [11.48, 1.39, 10.58], "O60": [11.86, 8.17, 1.94], "O62": [7.51, 2.9, 6.95], "O64": [4.9, 10.96, 4.34], "O65": [1.06, 6.12, 0.73], "O67": [5.73, 1.23, 9.36], "O70": [10.23, 4.12, 6.7], "O71": [7.72, 3.04, 1.98], "O72": [0.46, 8.32, 4.47], "O73": [2.17, 3.58, 1.13], "O74": [8.76, 6.86, 10.51], "O77": [3.26, 7.95, 10.41], "O81": [4.68, 7.45, 0.7], "O84": [9.36, 2.47, 12.01], "O85": [0.48, 2.65, 8.34], "O86": [3.71, 11.32, 1.76], "O90": [5.24, 4.34, 7.94], "O94": [8.87, 0.98, 9.55], "O101": [9.93, 3.58, 9.48], "O106": [11.58, 5.77, 3.34], "O107": [6.6, 2.75, 11.55], "Cl108": [5.92, 6.24, 10.37]}}, {"charge": "−1", "unpaired_electrons": 0, "carriers": "on or beside the defect", "lowest_of_the_charges_tried_at_fermi_levels": "above 3.76 eV", "formation_energy_in_hse06_ev": 6.82, "formation_energy_in_r2scan_ev": 5.67, "correction_included_in_hse06_ev": 0.18, "bonds_of_the_added_Cl": "Ge at 2.33 Å", "shortest_new_or_shortened_unbridged_contacts_between_the_films_cations": ["Ge10–Ge31 at 2.48 Å"], "unpaired_electrons_tried_in_either_method": [0, 2], "starts": {"HSE06": 1, "r²SCAN": 22}, "largest_force_ev_per_angstrom": 0.02, "relaxed_positions_of_atoms_that_moved_over_0.15_angstrom": {"Ge5": [8.99, 3.02, 6.17], "Ge6": [11.15, 7.45, 3.48], "Ge7": [11.01, 4.04, 8.2], "Ge10": [4.32, 5.91, 8.48], "Ge12": [6.31, 4.24, 6.86], "Ge14": [11.52, 9.88, 1.42], "Ge16": [8.03, 3.34, 0.3], "Ge17": [5.97, 8.32, 0.67], "Ge20": [2.83, 9.59, 9.78], "Ge22": [1.14, 5.28, 4.34], "Ge25": [1.26, 6.04, 7.55], "Ge30": [3.06, 0.5, 11.12], "Ge31": [4.18, 6.6, 10.86], "Ge36": [9.92, 2.1, 10.37], "O37": [4.47, 1.29, 11.76], "O38": [3.22, 5.18, 11.27], "O41": [5.19, 7.12, 7.44], "O42": [9.05, 0.72, 3.21], "O45": [2.41, 1.46, 9.82], "O46": [0.69, 5.59, 5.98], "O47": [4.96, 11.53, 6.85], "O49": [10.28, 11.22, 7.69], "O51": [0.78, 11.03, 1.95], "O52": [10.22, 6.7, 0.77], "O53": [7.41, 5.59, 6.73], "O54": [8.14, 5.04, 0.45], "O58": [2.85, 5.4, 7.6], "O60": [11.88, 8.22, 2.05], "O61": [10.52, 8.58, 8.91], "O62": [7.45, 2.92, 6.99], "O68": [3.6, 10.97, 10.52], "O70": [10.13, 4.21, 6.71], "O72": [0.41, 8.24, 4.6], "O73": [2.28, 3.61, 1.11], "O74": [9.13, 6.84, 10.6], "O77": [3.32, 8.14, 10.55], "O78": [5.44, 4.02, 5.35], "O81": [4.7, 7.2, 0.32], "O82": [5.6, 9.11, 2.19], "O84": [9.45, 2.38, 12.01], "O87": [1.85, 0.61, 0.09], "O90": [5.23, 4.39, 8.19], "O93": [7.85, 8.03, 8.26], "O95": [2.83, 9.05, 3.03], "O97": [8.81, 3.22, 4.45], "O98": [7.61, 7.76, 0.85], "O100": [1.1, 9.67, 9.97], "O101": [9.9, 3.62, 9.49], "O103": [7.6, 11.93, 7.15], "O106": [11.52, 5.76, 3.44], "O107": [6.78, 2.75, 11.35], "Cl108": [6.44, 6.11, 10.5]}}]}